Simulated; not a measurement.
{"formula": "La3In5O12", "space_group": "Ia-3d", "property": "spin–orbit splittings at the band edges", "method": {"name": "r²SCAN with spin–orbit coupling", "program": "dft", "known_error": "In our tests on 11 semiconductors with no atom heavier than tellurium, r²SCAN's split-off energies were typically 5% under the measured ones (in Carrier and Wei, arXiv:cond-mat/0403409), while its gaps are usually too narrow, and its spin splittings have had only one test against measurement (Sakano et al., arXiv:1205.3005)."}, "notes": ["The bands, and so the gap, were made self-consistent with spin–orbit coupling, with no atom moved.", "The crystal has an inversion, which with time reversal keeps every level twofold, so no band's spins are split.", "The remaining notes are on the crystal's structure and ground state.", "The gap in r²SCAN is typically 20 to 30% too narrow, by our tests."], "structure": {"cell": {"a": 13.368}, "sites": [["La", "24c", 0.125, 0, 0.25], ["In", "16a", 0, 0, 0], ["In", "24d", 0.375, 0, 0.25], ["O", "96h", 0.0242, 0.0587, 0.6503]], "relaxed_in": "r²SCAN", "starting_structure": "a calculated one from the Alexandria database"}, "values": {"r²SCAN_gap_without_the_coupling_eV": 2.73, "r²SCAN_gap_with_the_coupling_eV": 2.71, "valence_top_at": "Γ", "conduction_bottom_at": "Γ", "valence_spin_splitting_meV": 0, "valence_spin_splitting_coefficient_α_eV_Å": 0, "conduction_spin_splitting_meV": 0, "conduction_spin_splitting_coefficient_α_eV_Å": 0}, "ground_state": {"method": "r²SCAN", "program": "dft", "energy_above_hull_meV_per_atom": 46, "magnetic_order": "none"}, "notes_on_the_results": {"notes": ["Without the coupling, the valence edge at Γ is a threefold level. With it, the second pair of levels there lies 7.3 meV lower than the first, and the third 16 meV lower. The closest fit to one threefold level has a split-off energy of 13 meV. That doesn't count as a value, since without the coupling another level lies only 9.6 meV beyond it, and may be among those pairs.", "Without the coupling, the conduction edge isn't a threefold level that lies clear of the other bands, so it gets no split-off energy."]}, "run_times": {"this_property": ["r²SCAN+SOC single point with band energies (80 atoms, 2×2×2 k-mesh, with a search for the band edges over many further k-points): 77 s on 16 vCPUs (AMD EPYC)."]}}